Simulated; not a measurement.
{"formula": "Y4Ni3Al", "space_group": "Pmm2", "property": "surface energy and work function", "of": {"face": "(0 1 1)", "terminations": ["Y, with Al at 0.28 Å beneath it as cut", "Y, with Ni at 0.24 Å beneath it as cut"]}, "method": {"name": "r²SCAN on a slab", "program": "dft", "known_error": "In our r²SCAN tests, work functions were 0.2 eV too low on average and up to 0.7 (37 faces of 16 crystals), and five elements' mean surface energies within 21% of measurement; compounds' are untested."}, "notes": ["The slab has no spin, so any moment that Ni would take up at the face is left out.", "The surface stress is rough: in our test on one face of a metal, it went from 0.8 to 1.9 N/m with the mesh and the thickness.", "The cut breaks 16.4 Y–Ni (2.95 to 3.09 Å), 11.7 Y–Y (3.48 to 3.70 Å), 7.0 Y–Al (3.00 to 3.22 Å), 2.3 Ni–Al (2.55 Å) and 2.3 Ni–Ni (2.55 Å) bonds per nm², for the two new faces together.", "The slab's two sides differ, so its energy and stress are their means, and any pair of numbers is in the order of the terminations.", "The slab is bare and stoichiometric. A learned potential (PET-OMat) chose its cut and starting positions, from which r²SCAN relaxed it, with its middle held. A reconstruction may have been missed, and no other thickness was tried."], "values": {"mean_surface_energy_J_per_m2": 1.47, "work_function_eV": [3.59, 3.45], "mean_tensile_surface_stress_averaged_over_directions_N_per_m": 0.4, "outer_atoms_move_out_from_slab_middle_A": [{"Y": -0.28}, {"Y": -0.2}]}, "structure": {"cell": {"a": 3.795, "b": 4.3, "c": 10.414}, "sites": [["Y", "1a", 0, 0, 0], ["Y", "1b", 0, 0.5, 0.3045], ["Y", "1c", 0.5, 0, 0.5129], ["Y", "1d", 0.5, 0.5, 0.7757], ["Ni", "1a", 0, 0, 0.7096], ["Ni", "1b", 0, 0.5, 0.5788], ["Ni", "1c", 0.5, 0, 0.2162], ["Al", "1d", 0.5, 0.5, 0.0845]], "relaxed_in": "r²SCAN", "starting_structure": "a calculated one from the Alexandria database", "slab": {"atoms": 24, "thickness_A": 11.9, "surface_cell": {"a": 3.8, "b": 11.27, "gamma": 90.0}}}, "ground_state": {"method": "r²SCAN", "program": "dft", "energy_above_hull_meV_per_atom": 58, "magnetic_order": "none"}, "notes_on_the_results": {"notes": ["Another cut of this face gives 1.45 J/m², as the mean of its two sides."]}, "run_times": {"this_property": ["The learned potential PET-OMat, first guess at the structure, which DFT may not use (8 atoms): 10 s on 4 vCPUs (Intel Xeon).", "The learned potential PET-OMat, screening and relaxations of candidate slabs, 3 runs (at most 112 atoms): from 32 s (1 face) to 3.7 min (12 faces) on 16 vCPUs (AMD EPYC), summing to 5.0 min.", "r²SCAN relaxation in a fixed cell, 5 runs (cell with vacuum): from 28 s (16 atoms, 90 k-points, 5 steps) to 2.3 min (24 atoms, 40 k-points, 6 steps) on 16 vCPUs, summing to 5.1 min.", "r²SCAN single point, 8 runs: from 17 s (8 atoms, 1,365 k-points) to 55 s (8 atoms, 1,275 k-points) on 16 vCPUs, summing to 4.8 min.", "Together these used 4.0 vCPU-hours.", "These runs were for 5 cuts of its faces together."]}}